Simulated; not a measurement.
{"formula": "Ac2CdOsO8", "space_group": "P-1", "property": "effective masses", "method": {"name": "r²SCAN without spin–orbit coupling or phonons, as the bare bands' conductivity masses, averaged over each edge's carriers at 300 K", "program": "The DFT code and BoltzTraP2 26.3.1", "known_error": "We have no test on the edges of a gap that may lie between d levels, whose masses depend strongly on the functional."}, "notes": ["A carrier's mass is the harmonic mean over directions.", "The distance to the next band is the least at one k-point, among the states within 0.1 eV of the edge.", "Spin–orbit coupling on its heavy atoms can change the masses markedly.", "Coordinates of k are in the reciprocal axes of the conventional cell.", "The remaining notes are on the crystal's structure and ground state.", "The gap of an oxide of Zn, Cd, In or tetravalent Sn in r²SCAN is often half the real one."], "caution": "The crystal's structure or ground state is in some doubt; see the notes after the results.", "structure": {"cell": {"a": 4.29, "b": 5.504, "c": 7.36, "alpha": 94.51, "beta": 89.13, "gamma": 94.19}, "sites": [["Cd", "1a", 0, 0, 0], ["Ac", "2i", 0.308, 0.5086, 0.7547], ["Os", "1b", 0, 0, 0.5], ["O", "2i", 0.2212, 0.7846, 0.3539], ["O", "2i", 0.2385, 0.9626, 0.7042], ["O", "2i", 0.2277, 0.3371, 0.0559], ["O", "2i", 0.2594, 0.2691, 0.4434]], "relaxed_in": "r²SCAN", "starting_structure": "a calculated one from the Alexandria database"}, "values": {"electron_mass_mₑ": 1.5, "electron_masses_by_direction_mₑ": {"at 4° from the normal to the bc plane": 0.68, "at 8° from [011]": 2.3, "at 10° from [01−1]": 6.7}, "electron_density_of_states_mass_mₑ": 3.7, "effective_density_of_conduction_states_at_300_K_per_cm3": 1.8e+20, "conduction_bottom_at": "Γ", "distance_to_the_next_conduction_band_eV": 0.22, "hole_mass_mₑ": 2.3, "hole_masses_by_direction_mₑ": {"at 11° from [11−1]": 1.3, "at 30° from [1−11]": 3.0, "at 17° from [011]": 5.6}, "hole_density_of_states_mass_mₑ": 5.0, "effective_density_of_valence_states_at_300_K_per_cm3": 2.8e+20, "valence_top_at": "zone-boundary point k = (0, 0.5, −0.5)", "distance_to_the_next_valence_band_eV": 0.08}, "ground_state": {"method": "r²SCAN", "program": "dft", "energy_above_hull_meV_per_atom": 29, "magnetic_order": "none"}, "notes_on_the_results": {"notes": ["The conduction band comes within 0.02 eV of its bottom at the zone-boundary point k = (0, 0.5, −0.5) too.", "The remaining notes are on the crystal's structure and ground state.", "The crystal's relaxation moved far from the starting structure."]}, "run_times": {"this_property": ["r²SCAN single point with band energies, 5 runs (12 atoms, 60 k-points): from 20 s (bands at 162 k-points) to 37 s (bands at 267 k-points) on 16 vCPUs (Intel Xeon), summing to 2.2 min.", "BoltzTraP2, band interpolation and Boltzmann transport (12 atoms, 7 bands, 697 irreducible k-points): 19 s on 4 vCPUs (AMD EPYC).", "Together these used 36 vCPU-minutes."]}}